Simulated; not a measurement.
{"formula": "SrAu3Ga4", "space_group": "P4/mmm", "property": "optical response and colour of a metal", "method": {"name": "r²SCAN", "program": "dft", "known_error": "In our tests on 21 metals, its reflectance near 633 nm missed the measured one by 4 percentage points in the median, but by 19 to 28 in copper, TiN and AuAl₂, and in an earlier test by 38 in VN."}, "notes": ["The spectrum is that of independent particles, without local fields or spin–orbit coupling. The free electrons' damping isn't calculated, but taken as 0.1 eV. The transitions between bands are smeared by 0.1 eV, and their lifetimes, which would smooth peaks and dips, are left out.", "A reflectance is a flat surface's at normal incidence, and the colour is that of its mirror reflection in daylight. They and ε are means over polarisations. The film is free-standing and has that mean ε, and the sunlight is AM1.5G. The sphere is far smaller than the wavelength, and a value for a range is a mean over photon energy. The dip is the lowest clear local minimum from 390 to 750 nm, and its place is only rough.", "r²SCAN puts the filled d bands of Au too high, so any transitions from them begin too low, in a true metal by some tenths of an eV.", "The lowest plasmon is taken as the first energy at which ε₁ rises through zero with an ε₂ under 2, or under 5 if that zero is sharp. The strongest peak of energy loss can lie far higher. Over 8 eV ε₁ often grazes zero, so the plasmon can be many eV wide, and another zero could have counted. Its energy hasn't been tested against measurement."], "structure": {"cell": {"a": 4.391, "c": 8.569}, "sites": [["Sr", "1a", 0, 0, 0], ["Au", "1b", 0, 0, 0.5], ["Au", "2h", 0.5, 0.5, 0.1623], ["Ga", "4i", 0, 0.5, 0.3289]], "relaxed_in": "r²SCAN", "starting_structure": "a calculated one from the Materials Project"}, "values": {"unscreened_plasma_energy_of_free_electrons_eV": 6.1, "least_unscreened_plasma_energy_over_polarisations_eV": 4.54, "polarisation_of_plasmon_and_onset": "across c", "lowest_plasmon_eV": 12.89, "interband_onset_eV": null, "reflectance_percent": {"450 nm": 63, "550 nm": 70, "633 nm": 71, "650 nm": 69}, "permittivity_at_633_nm": {"ε1": -15, "ε2": 23}, "dip_in_reflectance": {"wavelength_nm": 670, "reflectance_percent": 68}, "interband_ε2": {"0.5 eV": 49, "0.75 eV": 37, "1 eV": 42, "1.25 eV": 36, "1.5 eV": 25, "2 eV": 21, "3 eV": 8.7, "5 eV": 4.7}, "plasmonic_quality_−ε1/ε2_at_633_nm": 0.67, "colour_CIELAB": {"L*": 87, "a*": 0, "b*": 6, "C*": 6}, "sunlight_absorbed_by_an_opaque_piece_percent": 28, "daylight_through_a_10_nm_film_percent": 25, "width_of_hyperbolic_range_eV": 0.0, "absorption_of_a_small_sphere_in_water_um2_per_um3": {"400 to 700 nm": 17, "700 to 1350 nm": 3.7}, "mean_interband_ε2_from_800_to_2500_nm": 38}, "ground_state": {"method": "r²SCAN", "program": "dft", "energy_above_hull_meV_per_atom": 2, "magnetic_order": "none"}, "notes_on_the_results": {"notes": ["The free electrons' plasma energy is 6.10 eV (6.7 across c and 4.5 along c). The plasmon is given for light polarised across c, where the crystal conducts best. With the transitions between bands, the lowest plasmon lies at 12.89 eV, where that polarisation's ε₁ rises through zero and ε₂, with the free electrons' part, is 0.98.", "For light polarised across c, the ε₂ of the transitions between bands is already over 1 at 0.3 eV, the lowest energy that is looked at, so no onset is given. A clear window, in which it stays under 1 just above the plasmon, is looked for only where the plasmon lies under 5 eV.", "The absorption of a small sphere of it in water has no strong, clear peak between 0.5 and 5 eV, but rises to 100 μm² per μm³ by 5 eV. The sphere's plasmon needs ε₁ near −3.5 and a small ε₂."]}, "run_times": {"this_property": ["r²SCAN single point with independent-particle optics (8 atoms, 384 k-points, 192-point k-mesh for the optics, 115 bands, k·p interpolation between the k-points): 65 s on 4 vCPUs (AMD EPYC)."]}}